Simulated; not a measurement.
{"formula": "Gd2B4O9", "space_group": "P-1", "property": "dielectric response", "method": {"name": "r²SCAN finite displacements for the vibrations and the Born charges, by forces and Berry phases, and HSE06 perturbation theory for the electronic permittivity, at 0 K, in its magnetic order", "program": "dft", "known_error": "In our tests of this method on magnetic insulators in which HSE06 gave a value, most of them with a U, the electronic permittivity was typically 5% from the measured one (12 crystals, whose mean errors reached 10%), and the static one typically 7% (15, many measured at room temperature, whose mean errors reached 21%)."}, "notes": ["Perturbation theory here doesn't take r²SCAN with spin, so the electronic permittivity is HSE06's, on the same structure.", "The indices and the reflectance, at normal incidence, hold well below the gap and above the vibrations, and the polarisability is by Clausius and Mossotti's relation. A single permittivity is a mean over directions, and the single index and the reflectance follow from the mean electronic permittivity. The principal indices are listed lowest first, and the birefringence is their spread.", "Tensors have x along a and y in the plane of a and b, and a Born tensor is that of the atom at its site's listed position, with a row for each direction of the field. An element's sites are numbered in the structure's order.", "The listed frequencies are harmonic, at Γ and transverse, with each degenerate set given once. Stability away from Γ wasn't calculated.", "The remaining notes are on the crystal's structure and ground state.", "The measured crystal that matches it was made under high pressure, and may be only metastable at normal pressure.", "The gap in r²SCAN is typically 20 to 30% too narrow, by our tests.", "r²SCAN can choose the wrong magnetic order, or give one to a crystal that really has none."], "caution": "The crystal's structure or ground state is in some doubt; see the notes after the results.", "structure": {"cell": {"a": 6.2, "b": 6.482, "c": 7.522, "alpha": 102.28, "beta": 97.06, "gamma": 102.55}, "sites": [["Gd", "2i", 0.0475, 0.0917, 0.2847], ["Gd", "2i", 0.3868, 0.6774, 0.3586], ["B", "2i", 0.1264, 0.3566, 0.6527], ["B", "2i", 0.1617, 0.6786, 0.9256], ["B", "2i", 0.2296, 0.3345, 0.981], ["B", "2i", 0.4949, 0.1487, 0.188], ["O", "2i", 0.0051, 0.7855, 0.0177], ["O", "2i", 0.0412, 0.5359, 0.7485], ["O", "2i", 0.0768, 0.8159, 0.4425], ["O", "2i", 0.2615, 0.2642, 0.7908], ["O", "2i", 0.2728, 0.5691, 0.0388], ["O", "2i", 0.2787, 0.4062, 0.5255], ["O", "2i", 0.3135, 0.864, 0.8805], ["O", "2i", 0.3604, 0.2818, 0.1401], ["O", "2i", 0.4337, 0.0482, 0.3226]], "relaxed_in": "r²SCAN", "starting_structure": "a measured one from the Crystallography Open Database"}, "values": {"static_permittivity": 11.2, "electronic_permittivity": 3.36, "ionic_permittivity": 7.87, "refractive_index": 1.83, "principal_refractive_indices": [1.809, 1.839, 1.849], "birefringence": 0.04, "reflectance_below_the_gap": 0.086, "electronic_polarisability_Å3_per_formula_unit": 14.9, "static_permittivity_tensor": [[11.6, 0.8, 0.7], [0.8, 11.9, -0.1], [0.7, -0.1, 10.2]], "electronic_permittivity_tensor": [[3.37, -0.02, -0.02], [-0.02, 3.33, -0.06], [-0.02, -0.06, 3.37]], "born_charges_e": [{"site": "Gd1", "mean": 3.89, "tensor": [[3.58, 0.03, -0.02], [0.02, 4.01, -0.05], [-0.07, -0.02, 4.08]]}, {"site": "Gd2", "mean": 3.99, "tensor": [[4.31, -0.13, 0.16], [-0.11, 3.86, -0.09], [0.15, -0.12, 3.79]]}, {"site": "B1", "mean": 2.43, "tensor": [[2.49, 0.1, -0.34], [0.04, 2.3, 0.1], [-0.2, 0.03, 2.5]]}, {"site": "B2", "mean": 2.52, "tensor": [[2.46, 0.03, -0.13], [-0.2, 2.62, -0.09], [-0.02, -0.24, 2.47]]}, {"site": "B3", "mean": 2.55, "tensor": [[2.21, -0.01, 0.13], [0.07, 2.52, -0.19], [0.06, -0.07, 2.94]]}, {"site": "B4", "mean": 2.4, "tensor": [[3.03, -0.32, -0.57], [-0.11, 2.1, -0.77], [-0.42, -0.72, 2.07]]}, {"site": "O1", "mean": -1.96, "tensor": [[-2.21, -0.05, 0.42], [0.02, -1.68, -0.1], [0.37, -0.14, -2.0]]}, {"site": "O2", "mean": -1.92, "tensor": [[-1.74, 0.29, 0], [0.38, -2.02, -0.65], [0.01, -0.55, -2.01]]}, {"site": "O3", "mean": -2.15, "tensor": [[-2.28, -0.05, 0.28], [-0.08, -2.05, -0.04], [0.22, -0.07, -2.12]]}, {"site": "O4", "mean": -1.94, "tensor": [[-1.77, -0.08, 0.15], [-0.05, -1.62, 0.28], [0.05, 0.25, -2.43]]}, {"site": "O5", "mean": -1.87, "tensor": [[-1.3, 0.3, -0.33], [0.37, -2.19, 0.13], [-0.34, 0.13, -2.12]]}, {"site": "O6", "mean": -2.14, "tensor": [[-2.27, -0.34, 0.11], [-0.36, -2.06, 0.28], [0.17, 0.33, -2.08]]}, {"site": "O7", "mean": -1.9, "tensor": [[-2.65, -0.34, 0.43], [-0.42, -1.62, 0.2], [0.26, 0.19, -1.42]]}, {"site": "O8", "mean": -1.92, "tensor": [[-2.05, 0.66, -0.36], [0.52, -1.97, 0.51], [-0.34, 0.53, -1.74]]}, {"site": "O9", "mean": -1.98, "tensor": [[-1.81, -0.11, 0.06], [-0.08, -2.21, 0.47], [0.1, 0.46, -1.93]]}], "infrared_active_frequencies_cm-1": [121, 127, 132, 162, 175, 192, 210, 236, 260, 279, 308, 325, 375, 379, 418, 432, 460, 486, 543, 545, 581, 589, 601, 644, 660, 689, 700, 729, 743, 795, 839, 856, 914, 936, 967, 1006, 1039, 1075, 1123, 1168, 1259, 1362], "permittivity_that_each_adds": [0.65, 0.31, 0.29, 1.0, 1.22, 0.93, 0.31, 0.53, 0.31, 0.21, 0.14, 0.01, 0.09, 0.02, 0.01, 0.02, 0.03, 0.08, 0.01, 0.03, 0.02, 0.02, 0.03, 0.06, 0.06, 0.06, 0.05, 0.02, 0.16, 0.08, 0.15, 0.06, 0.07, 0.19, 0.11, 0.04, 0.1, 0.07, 0.08, 0.11, 0.03, 0.07], "other_optical_frequencies_cm-1": [100, 108, 117, 126, 145, 162, 169, 204, 233, 247, 250, 281, 307, 329, 330, 360, 383, 408, 424, 444, 503, 517, 521, 567, 600, 617, 625, 631, 694, 721, 723, 811, 816, 833, 893, 911, 948, 971, 994, 1058, 1079, 1101, 1155, 1266, 1372], "highest_polar_longitudinal_frequency_cm-1": 1430}, "ground_state": {"method": "r²SCAN", "program": "dft", "energy_above_hull_meV_per_atom": 0, "magnetic_order": "antiferromagnetic", "kind_of_order_is_decided_in_this_method": false}, "notes_on_the_results": {"notes": ["Of the 7.87 that the ions add to the mean permittivity, 1.22 comes from the vibration at 175 cm⁻¹ (kinetic energy 48% O, 39% Gd and 13% B), 1.00 from that at 162 cm⁻¹ (53% Gd and 37% O) and 0.93 from that at 192 cm⁻¹ (63% O, 23% Gd and 13% B). The lowest vibration that adds 0.1 or more is at 121 cm⁻¹ (77% Gd and 19% O), and adds 0.65. The polar vibrations' mean frequency, weighted by what each adds and taken over inverse squares, is 192 cm⁻¹.", "The lowest optical vibration's kinetic energy is 97% Gd, and the highest one's 73% B and 27% O.", "The structure's symmetry forbids piezoelectricity.", "For comparison, the crystal was relaxed again and calculated wholly in PBEsol. Its volume there is 1.1% smaller. Its gap on the k-mesh is then 3.20 eV. That gives a mean electronic permittivity of 3.84 and a static one of 12.1, with the lowest vibration at 98 cm⁻¹. That relaxation, and any run in PBEsol with phonons or Berry phases, count in this record's times, but not in its values.", "The remaining notes are on the crystal's structure and ground state.", "The magnetic order is undecided, since the lowest states are too close to rank with confidence.", "The gap depends on the order: in r²SCAN and on the same k-points, another state, with a net moment of 7.0 μB per formula unit, has a gap that is 0.05 eV narrower."]}, "run_times": {"this_property": ["r²SCAN finite-difference Γ-point phonons with their ground state (30 atoms, 36 k-points, spin-polarised): 32 min on 16 vCPUs (AMD EPYC).", "r²SCAN single point with Berry-phase polarisation, 91 runs (30 atoms, 48 k-points, spin-polarised): 17 to 44 s each on 16 vCPUs, summing to 39 min.", "HSE06 single point (30 atoms, 12 k-points, spin-polarised): 50 s on 16 vCPUs (AMD EPYC).", "HSE06 DFPT permittivity and Born charges with their ground state (30 atoms, 12 k-points, further k-points of its own for the field's response, spin-polarised): 12 min on 16 vCPUs (AMD EPYC).", "PBEsol single point, 2 runs (30 atoms, spin-polarised): 16 s (36 k-points) and 48 s (144 k-points) on 16 vCPUs (AMD EPYC).", "PBEsol relaxation (30 atoms, 36 k-points, spin-polarised, 7 steps): 30 s on 16 vCPUs (AMD EPYC).", "PBEsol single point with band energies, 2 runs (30 atoms, 144 k-points, spin-polarised): 66 s (bands at 75 k-points) and 83 s (bands at 143 k-points) on 16 vCPUs (AMD EPYC).", "PBEsol DFPT Γ-point phonons, permittivity and Born charges with their ground state (30 atoms, 36 k-points, further k-points of its own for the field's response, spin-polarised): 4.2 min on 16 vCPUs (AMD EPYC).", "Together these used 25 vCPU-hours."]}}